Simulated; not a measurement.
{"series": "on chlorinated α-Al₂O₃(0001), with 5.1 terminal Cl and 5.1 bridging OH per nm²: a precursor of Si binds at O–H and loses Cl as HCl", "what_changes": "the rest of the precursor", "about": "These values are gathered from the members' own records, and the series may have further members that aren't given here. A pair of members is compared in the methods that have both. The methods disagree on it if two put it in opposite orders, each by more than any stated margin, and it's otherwise too close to tell if one is within that margin. Signs are counted likewise. A percentage is null where the mean size is within the margin. Agreement between methods doesn't show that they're right.", "quantities": [{"quantity": "the barrier from the lowest earlier minimum on the surface to the saddle, in eV", "methods_and_checks": ["Plane-wave PAW DFT on slabs in VASP 6.6.1, with no zero-point terms. A learned potential proposed the structures, r²SCAN+rVV10 converged them, and any other method is a single point on those. This sort of step missed our check against measurements. Against 4 measured apparent activation energies, of silanes with silica's OH and of water with Al–CH₃, with zero-point terms added, r²SCAN+rVV10 was off by 0.27 eV on average (31% of their mean size), and too low in 2. On the same structures the error was 0.26 eV (30%) in HSE06-D3(BJ), 0.28 eV (33%) in rev-vdW-DF2, 0.48 eV (56%) in RPBE. Of 5 differences over 0.3 eV between those cases, r²SCAN+rVV10 had the right sign in 3, and was off by 0.45 eV (55%) on average. One reference was measured in supercritical CO₂, and one is our slope through two measured rates. No barrier of a metal precursor, or on a nitride, was checked. As a rough test of energies, one molecule's ligand exchanges in r²SCAN+rVV10 released this share of a whole cycle's measured heat, which includes the film's condensation: 72% for Al₂O₃. These checks, and any counts of repeated searches, are from calculations in our DFT code, another code. On our DFT code's structures for 81 cases, VASP's barriers and energies differed from that code's by a mean 0.016 eV in r²SCAN+rVV10 (1.4% of their mean size), by 0.009 eV or less in HSE06-D3(BJ) and RPBE (under 1%), and by 0.031 eV in rev-vdW-DF2 (3%). In the 38 quickest of 64 cases that were repeated whole, r²SCAN+rVV10's values differed by a median 0.013 eV (1%). But three of those searches ended with another path or site, and had values up to fourfold, or 1.5 eV, apart. RPBE has no dispersion term, so can put a state that dispersion binds, as it does a large adsorbed molecule, far too high. The methods' agreement is therefore also counted without it."], "members": [{"member": "SiCl₄", "r²SCAN+rVV10": 3.09, "HSE06-D3(BJ)": 3.02, "rev-vdW-DF2": 2.83, "RPBE": 4.15}, {"member": "SiH₂Cl₂", "r²SCAN+rVV10": 2.1, "HSE06-D3(BJ)": 2.03, "rev-vdW-DF2": 1.95, "RPBE": 2.8}, {"member": "Si₂Cl₆", "r²SCAN+rVV10": 3.01, "HSE06-D3(BJ)": 2.94, "rev-vdW-DF2": 2.78, "RPBE": 4.15}], "agreement": {"margin": 0.03, "all methods but RPBE": {"on_each_member's_sign": {"agree": 3, "disagree": 0}, "on_each_pair's_order": {"agree": 3, "disagree": 0}}, "all methods": {"on_each_member's_sign": {"agree": 3, "disagree": 0}, "on_each_pair's_order": {"agree": 2, "disagree": 0, "too_close_to_tell": 1}}, "HSE06-D3(BJ) against r²SCAN+rVV10": {"on_each_member's_sign": {"agree": 3, "disagree": 0}, "on_each_pair's_order": {"agree": 3, "disagree": 0}, "mean_difference": -0.07, "mean_absolute_difference_as_percent_of_the_mean_size": 2.6, "mean_absolute_difference_in_changes_between_members_as_percent_of_their_mean_size": 0.0}, "rev-vdW-DF2 against r²SCAN+rVV10": {"on_each_member's_sign": {"agree": 3, "disagree": 0}, "on_each_pair's_order": {"agree": 3, "disagree": 0}, "mean_difference": -0.213, "mean_absolute_difference_as_percent_of_the_mean_size": 7.8, "mean_absolute_difference_in_changes_between_members_as_percent_of_their_mean_size": 11.1}, "RPBE against r²SCAN+rVV10": {"on_each_member's_sign": {"agree": 3, "disagree": 0}, "on_each_pair's_order": {"agree": 2, "disagree": 0, "too_close_to_tell": 1}, "mean_difference": 0.967, "mean_absolute_difference_as_percent_of_the_mean_size": 35.4, "mean_absolute_difference_in_changes_between_members_as_percent_of_their_mean_size": 44.4}}}, {"quantity": "the largest rise on the whole way from the reactants to the products, any desorption included, in eV", "methods_and_checks": ["Plane-wave PAW DFT on slabs in VASP 6.6.1, with no zero-point terms. A learned potential proposed the structures, r²SCAN+rVV10 converged them, and any other method is a single point on those. This sort of step missed our check against measurements. Against 4 measured apparent activation energies, of silanes with silica's OH and of water with Al–CH₃, with zero-point terms added, r²SCAN+rVV10 was off by 0.27 eV on average (31% of their mean size), and too low in 2. On the same structures the error was 0.26 eV (30%) in HSE06-D3(BJ), 0.28 eV (33%) in rev-vdW-DF2, 0.48 eV (56%) in RPBE. Of 5 differences over 0.3 eV between those cases, r²SCAN+rVV10 had the right sign in 3, and was off by 0.45 eV (55%) on average. One reference was measured in supercritical CO₂, and one is our slope through two measured rates. No barrier of a metal precursor, or on a nitride, was checked. As a rough test of energies, one molecule's ligand exchanges in r²SCAN+rVV10 released this share of a whole cycle's measured heat, which includes the film's condensation: 72% for Al₂O₃. These checks, and any counts of repeated searches, are from calculations in our DFT code, another code. On our DFT code's structures for 81 cases, VASP's barriers and energies differed from that code's by a mean 0.016 eV in r²SCAN+rVV10 (1.4% of their mean size), by 0.009 eV or less in HSE06-D3(BJ) and RPBE (under 1%), and by 0.031 eV in rev-vdW-DF2 (3%). In the 38 quickest of 64 cases that were repeated whole, r²SCAN+rVV10's values differed by a median 0.013 eV (1%). But three of those searches ended with another path or site, and had values up to fourfold, or 1.5 eV, apart. RPBE has no dispersion term, so can put a state that dispersion binds, as it does a large adsorbed molecule, far too high. The methods' agreement is therefore also counted without it."], "members": [{"member": "SiCl₄", "r²SCAN+rVV10": 3.09, "HSE06-D3(BJ)": 3.02, "rev-vdW-DF2": 2.83, "RPBE": 4.27}, {"member": "SiH₂Cl₂", "r²SCAN+rVV10": 2.1, "HSE06-D3(BJ)": 2.03, "rev-vdW-DF2": 1.95, "RPBE": 3.26}, {"member": "Si₂Cl₆", "r²SCAN+rVV10": 3.01, "HSE06-D3(BJ)": 2.94, "rev-vdW-DF2": 2.78, "RPBE": 4.45}], "agreement": {"margin": 0.03, "all methods but RPBE": {"on_each_member's_sign": {"agree": 3, "disagree": 0}, "on_each_pair's_order": {"agree": 3, "disagree": 0}}, "all methods": {"on_each_member's_sign": {"agree": 3, "disagree": 0}, "on_each_pair's_order": {"agree": 2, "disagree": 1}}, "HSE06-D3(BJ) against r²SCAN+rVV10": {"on_each_member's_sign": {"agree": 3, "disagree": 0}, "on_each_pair's_order": {"agree": 3, "disagree": 0}, "mean_difference": -0.07, "mean_absolute_difference_as_percent_of_the_mean_size": 2.6, "mean_absolute_difference_in_changes_between_members_as_percent_of_their_mean_size": 0.0}, "rev-vdW-DF2 against r²SCAN+rVV10": {"on_each_member's_sign": {"agree": 3, "disagree": 0}, "on_each_pair's_order": {"agree": 3, "disagree": 0}, "mean_difference": -0.213, "mean_absolute_difference_as_percent_of_the_mean_size": 7.8, "mean_absolute_difference_in_changes_between_members_as_percent_of_their_mean_size": 11.1}, "RPBE against r²SCAN+rVV10": {"on_each_member's_sign": {"agree": 3, "disagree": 0}, "on_each_pair's_order": {"agree": 2, "disagree": 1}, "mean_difference": 1.26, "mean_absolute_difference_as_percent_of_the_mean_size": 46.1, "mean_absolute_difference_in_changes_between_members_as_percent_of_their_mean_size": 28.3}}}, {"quantity": "the saddle's energy from the gas, in eV", "methods_and_checks": ["Plane-wave PAW DFT on slabs in VASP 6.6.1, with no zero-point terms. A learned potential proposed the structures, r²SCAN+rVV10 converged them, and any other method is a single point on those. This sort of step missed our check against measurements. Against 4 measured apparent activation energies, of silanes with silica's OH and of water with Al–CH₃, with zero-point terms added, r²SCAN+rVV10 was off by 0.27 eV on average (31% of their mean size), and too low in 2. On the same structures the error was 0.26 eV (30%) in HSE06-D3(BJ), 0.28 eV (33%) in rev-vdW-DF2, 0.48 eV (56%) in RPBE. Of 5 differences over 0.3 eV between those cases, r²SCAN+rVV10 had the right sign in 3, and was off by 0.45 eV (55%) on average. One reference was measured in supercritical CO₂, and one is our slope through two measured rates. No barrier of a metal precursor, or on a nitride, was checked. As a rough test of energies, one molecule's ligand exchanges in r²SCAN+rVV10 released this share of a whole cycle's measured heat, which includes the film's condensation: 72% for Al₂O₃. These checks, and any counts of repeated searches, are from calculations in our DFT code, another code. On our DFT code's structures for 81 cases, VASP's barriers and energies differed from that code's by a mean 0.016 eV in r²SCAN+rVV10 (1.4% of their mean size), by 0.009 eV or less in HSE06-D3(BJ) and RPBE (under 1%), and by 0.031 eV in rev-vdW-DF2 (3%). In the 38 quickest of 64 cases that were repeated whole, r²SCAN+rVV10's values differed by a median 0.013 eV (1%). But three of those searches ended with another path or site, and had values up to fourfold, or 1.5 eV, apart. RPBE has no dispersion term, so can put a state that dispersion binds, as it does a large adsorbed molecule, far too high. The methods' agreement is therefore also counted without it."], "members": [{"member": "SiCl₄", "r²SCAN+rVV10": 2.84, "HSE06-D3(BJ)": 2.68, "rev-vdW-DF2": 2.6, "RPBE": 4.27}, {"member": "SiH₂Cl₂", "r²SCAN+rVV10": 1.85, "HSE06-D3(BJ)": 1.69, "rev-vdW-DF2": 1.72, "RPBE": 3.26}, {"member": "Si₂Cl₆", "r²SCAN+rVV10": 2.7, "HSE06-D3(BJ)": 2.51, "rev-vdW-DF2": 2.5, "RPBE": 4.45}], "agreement": {"margin": 0.03, "all methods but RPBE": {"on_each_member's_sign": {"agree": 3, "disagree": 0}, "on_each_pair's_order": {"agree": 3, "disagree": 0}}, "all methods": {"on_each_member's_sign": {"agree": 3, "disagree": 0}, "on_each_pair's_order": {"agree": 2, "disagree": 1}}, "HSE06-D3(BJ) against r²SCAN+rVV10": {"on_each_member's_sign": {"agree": 3, "disagree": 0}, "on_each_pair's_order": {"agree": 3, "disagree": 0}, "mean_difference": -0.17, "mean_absolute_difference_as_percent_of_the_mean_size": 6.9, "mean_absolute_difference_in_changes_between_members_as_percent_of_their_mean_size": 3.0}, "rev-vdW-DF2 against r²SCAN+rVV10": {"on_each_member's_sign": {"agree": 3, "disagree": 0}, "on_each_pair's_order": {"agree": 3, "disagree": 0}, "mean_difference": -0.19, "mean_absolute_difference_as_percent_of_the_mean_size": 7.7, "mean_absolute_difference_in_changes_between_members_as_percent_of_their_mean_size": 11.1}, "RPBE against r²SCAN+rVV10": {"on_each_member's_sign": {"agree": 3, "disagree": 0}, "on_each_pair's_order": {"agree": 2, "disagree": 1}, "mean_difference": 1.53, "mean_absolute_difference_as_percent_of_the_mean_size": 62.1, "mean_absolute_difference_in_changes_between_members_as_percent_of_their_mean_size": 34.3}}}, {"quantity": "the adsorption energy, in eV", "methods_and_checks": ["Plane-wave PAW DFT on slabs in VASP 6.6.1, with no zero-point terms. A learned potential proposed the structures, r²SCAN+rVV10 converged them, and any other method is a single point on those. This sort of step missed our check against measurements. Against 4 measured apparent activation energies, of silanes with silica's OH and of water with Al–CH₃, with zero-point terms added, r²SCAN+rVV10 was off by 0.27 eV on average (31% of their mean size), and too low in 2. On the same structures the error was 0.26 eV (30%) in HSE06-D3(BJ), 0.28 eV (33%) in rev-vdW-DF2, 0.48 eV (56%) in RPBE. Of 5 differences over 0.3 eV between those cases, r²SCAN+rVV10 had the right sign in 3, and was off by 0.45 eV (55%) on average. One reference was measured in supercritical CO₂, and one is our slope through two measured rates. No barrier of a metal precursor, or on a nitride, was checked. As a rough test of energies, one molecule's ligand exchanges in r²SCAN+rVV10 released this share of a whole cycle's measured heat, which includes the film's condensation: 72% for Al₂O₃. These checks, and any counts of repeated searches, are from calculations in our DFT code, another code. On our DFT code's structures for 81 cases, VASP's barriers and energies differed from that code's by a mean 0.016 eV in r²SCAN+rVV10 (1.4% of their mean size), by 0.009 eV or less in HSE06-D3(BJ) and RPBE (under 1%), and by 0.031 eV in rev-vdW-DF2 (3%). In the 38 quickest of 64 cases that were repeated whole, r²SCAN+rVV10's values differed by a median 0.013 eV (1%). But three of those searches ended with another path or site, and had values up to fourfold, or 1.5 eV, apart. RPBE has no dispersion term, so can put a state that dispersion binds, as it does a large adsorbed molecule, far too high. The methods' agreement is therefore also counted without it."], "members": [{"member": "SiCl₄", "r²SCAN+rVV10": -0.24, "HSE06-D3(BJ)": -0.33, "rev-vdW-DF2": -0.23, "RPBE": 0.11}, {"member": "SiH₂Cl₂", "r²SCAN+rVV10": -0.25, "HSE06-D3(BJ)": -0.35, "rev-vdW-DF2": -0.23, "RPBE": 0.46}, {"member": "Si₂Cl₆", "r²SCAN+rVV10": -0.31, "HSE06-D3(BJ)": -0.44, "rev-vdW-DF2": -0.28, "RPBE": 0.3}], "agreement": {"margin": 0.03, "all methods but RPBE": {"on_each_member's_sign": {"agree": 3, "disagree": 0}, "on_each_pair's_order": {"agree": 2, "disagree": 0, "too_close_to_tell": 1}}, "all methods": {"on_each_member's_sign": {"agree": 0, "disagree": 3}, "on_each_pair's_order": {"agree": 1, "disagree": 1, "too_close_to_tell": 1}}, "HSE06-D3(BJ) against r²SCAN+rVV10": {"on_each_member's_sign": {"agree": 3, "disagree": 0}, "on_each_pair's_order": {"agree": 2, "disagree": 0, "too_close_to_tell": 1}, "mean_difference": -0.107, "mean_absolute_difference_as_percent_of_the_mean_size": 40.0, "mean_absolute_difference_in_changes_between_members_as_percent_of_their_mean_size": 57.1}, "rev-vdW-DF2 against r²SCAN+rVV10": {"on_each_member's_sign": {"agree": 3, "disagree": 0}, "on_each_pair's_order": {"agree": 2, "disagree": 0, "too_close_to_tell": 1}, "mean_difference": 0.02, "mean_absolute_difference_as_percent_of_the_mean_size": 7.5, "mean_absolute_difference_in_changes_between_members_as_percent_of_their_mean_size": 28.6}, "RPBE against r²SCAN+rVV10": {"on_each_member's_sign": {"agree": 0, "disagree": 3}, "on_each_pair's_order": {"agree": 1, "disagree": 1, "too_close_to_tell": 1}, "mean_difference": 0.557, "mean_absolute_difference_as_percent_of_the_mean_size": 208.8, "mean_absolute_difference_in_changes_between_members_as_percent_of_their_mean_size": 514.3}}}, {"quantity": "the reaction energy, in eV", "methods_and_checks": ["Plane-wave PAW DFT on slabs in VASP 6.6.1, with no zero-point terms. A learned potential proposed the structures, r²SCAN+rVV10 converged them, and any other method is a single point on those. This sort of step missed our check against measurements. Against 4 measured apparent activation energies, of silanes with silica's OH and of water with Al–CH₃, with zero-point terms added, r²SCAN+rVV10 was off by 0.27 eV on average (31% of their mean size), and too low in 2. On the same structures the error was 0.26 eV (30%) in HSE06-D3(BJ), 0.28 eV (33%) in rev-vdW-DF2, 0.48 eV (56%) in RPBE. Of 5 differences over 0.3 eV between those cases, r²SCAN+rVV10 had the right sign in 3, and was off by 0.45 eV (55%) on average. One reference was measured in supercritical CO₂, and one is our slope through two measured rates. No barrier of a metal precursor, or on a nitride, was checked. As a rough test of energies, one molecule's ligand exchanges in r²SCAN+rVV10 released this share of a whole cycle's measured heat, which includes the film's condensation: 72% for Al₂O₃. These checks, and any counts of repeated searches, are from calculations in our DFT code, another code. On our DFT code's structures for 81 cases, VASP's barriers and energies differed from that code's by a mean 0.016 eV in r²SCAN+rVV10 (1.4% of their mean size), by 0.009 eV or less in HSE06-D3(BJ) and RPBE (under 1%), and by 0.031 eV in rev-vdW-DF2 (3%). In the 38 quickest of 64 cases that were repeated whole, r²SCAN+rVV10's values differed by a median 0.013 eV (1%). But three of those searches ended with another path or site, and had values up to fourfold, or 1.5 eV, apart. RPBE has no dispersion term, so can put a state that dispersion binds, as it does a large adsorbed molecule, far too high. The methods' agreement is therefore also counted without it."], "members": [{"member": "SiCl₄", "note": "In RPBE another of its products lies lower.", "r²SCAN+rVV10": 1.81, "HSE06-D3(BJ)": 1.51, "rev-vdW-DF2": 1.56, "RPBE": 3.62}, {"member": "SiH₂Cl₂", "r²SCAN+rVV10": 0.9, "HSE06-D3(BJ)": 0.67, "rev-vdW-DF2": 0.76, "RPBE": 2.04}, {"member": "Si₂Cl₆", "r²SCAN+rVV10": 1.94, "HSE06-D3(BJ)": 1.71, "rev-vdW-DF2": 1.8, "RPBE": 3.06}], "agreement": {"margin": 0.03, "all methods but RPBE": {"on_each_member's_sign": {"agree": 3, "disagree": 0}, "on_each_pair's_order": {"agree": 3, "disagree": 0}}, "all methods": {"on_each_member's_sign": {"agree": 3, "disagree": 0}, "on_each_pair's_order": {"agree": 2, "disagree": 1}}, "HSE06-D3(BJ) against r²SCAN+rVV10": {"on_each_member's_sign": {"agree": 3, "disagree": 0}, "on_each_pair's_order": {"agree": 3, "disagree": 0}, "mean_difference": -0.253, "mean_absolute_difference_as_percent_of_the_mean_size": 16.3, "mean_absolute_difference_in_changes_between_members_as_percent_of_their_mean_size": 6.7}, "rev-vdW-DF2 against r²SCAN+rVV10": {"on_each_member's_sign": {"agree": 3, "disagree": 0}, "on_each_pair's_order": {"agree": 3, "disagree": 0}, "mean_difference": -0.177, "mean_absolute_difference_as_percent_of_the_mean_size": 11.4, "mean_absolute_difference_in_changes_between_members_as_percent_of_their_mean_size": 10.6}, "RPBE against r²SCAN+rVV10": {"on_each_member's_sign": {"agree": 3, "disagree": 0}, "on_each_pair's_order": {"agree": 2, "disagree": 1}, "mean_difference": 1.36, "mean_absolute_difference_as_percent_of_the_mean_size": 87.5, "mean_absolute_difference_in_changes_between_members_as_percent_of_their_mean_size": 66.3}}}]}